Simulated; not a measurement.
{"series": "Guests put into the same voids of amorphous Ta₂N, in which only the guest changes", "guest": "Ta", "host": "amorphous Ta₂N", "what": "One extra Ta atom, put in turn into each cell's roomiest void and the roomiest that lies 4.5 Å or more from that, and the lowest way that was found out of the place in which it comes to rest. That can be the site of a host atom, which it has pushed away. These are single hops, often uphill or with neighbours moving too, and not a path across the film.", "method": "Plane-wave PAW DFT in our DFT code, in neutral cells at the host's own lattice, with a Gaussian smearing of 0.1 eV and no vibrational terms. r²SCAN relaxed the atoms to about 0.025 eV/Å, and ran climbing-image elastic bands to 0.06, at the one k-point (¼, ¼, ¼) and without the program's default test that a top has only one unstable direction. Its energies are single points with a search for lower electronic states, on a shifted 2×2×2 mesh, with a smooth cutoff centred on 510 eV, and are extrapolated to no smearing. PBEsol and RPBE have the same structures, scaled to the host's volume in that functional, with no relaxation or search of their own, so a very low barrier can come out negative. They start from r²SCAN's state, or for a foreign guest from V to Ni afresh, with a moment on it.", "search": "The learned potential PET-MAD-S 1.6 let the guest fall, up to six times, to any lower state that it found within 2 Å or behind a barrier under 0.3 eV. It then pulled it in up to 16 directions until it rested in a well 2 Å or more away, and relaxed up to six of those paths. r²SCAN ran up to four of the lowest. From r²SCAN's start, another learned potential then made bands to up to 32 points around the guest, and r²SCAN ran up to three of the lowest. Where r²SCAN met a lower start, both searches proposed again from there, for up to six rounds in all. r²SCAN's lowest band from the last start that moves the guest 1.8 Å or more is given, with any that ends in a well preferred. In 1 of the voids a like guest's result pointed to a much lower path or site, so its path, or its whole structure with this guest in its place, was tried too, with more rounds from any lower start. ", "definitions": "The solution energy is the cell's with the guest, less the host's and that of an atom of the guest's element. Where the host relaxed to a lower state once the guest was taken out, that state is the reference (host_settled_by_eV). The barrier is the path's top over its start, and the top over the element is the sum of those two. Any settling of the glass along the path counts in its top and end. Where the guest's resting place includes the chief moves of a still lower state, which the same cell reached once a guest was taken out in another run, that one is the reference (host_settled_in_another_run_by_eV). An element's reference is its crystal, relaxed in each functional: body-centred cubic Ta. A rate is (kT/h) exp(−barrier/kT), with that prefactor assumed, for a guest that is already at the start. It ignores the hop back, and so is no rate of diffusion. Neighbours lie within 0.45 Å of the sum of the two covalent radii. Charges and volumes are Bader's, and are null where the program warned of unstable basins at or beside the guest, and for Be, whose charges proved erratic. Moments are Hirshfeld's, and in a host that is otherwise no magnet a small one on the cell alone may be an artefact. atoms_near lists those within 3.6 Å of the guest, by their x, y and z from it in Å. band is at the one k-point, and gives each image's distance of the guest from its start in Å, and its energy in eV. Of the other bands, an unfinished one was usually stopped as too high, so its top is no saddle, and one to no well ends under 0.05 eV below its top. band's_warnings are the program's own codes. estimated_change_at_a_relaxed_volume_eV comes from the pressures and the bulk modulus, and isn't included in any value.", "lab_check": "This missed its check. It rests on three loose measurements of Cu's activation energy, with a mark of 25% on average. The last probably includes the energy of solution, and our mean top over the element is 58% under it. We found no value that we could use for amorphous Ta–N, Ta–Si–N, Ti–Si–N, W–N or a carbide. In 32 scored cases in metallic glasses the same barrier was on average 53% off, and too low in all. So these single hops' barriers and rates shouldn't be taken for those of long-range diffusion. No solution energy was checked.", "known_errors": "Sites differ, so in nitrides and carbides a case's mean solution energy has a standard error of about 0.24 eV (34% of its typical size), and its mean barrier one of 0.23 eV (18%). In other hosts those are 0.16 eV (26%) and 0.18 eV (16%). A missed path leaves a barrier too high, and a missed site leaves a solution energy too high and usually its barrier too low. A settling of the glass that no run exposed counts as binding, and leaves a solution energy too low. The later rounds of the search lowered the first round's top by over 0.1 eV in 161 of 791 voids. In 5% of hops the motion across the top is chiefly the host's, so the barrier of the guest's own step may differ. In 15 cases, a search twice as hard from another seed moved 90 solution energies by a mean of 0.24 eV (31% of their mean size): 22 down and 14 up by over 0.1 eV, and at worst by 2.0. It moved 88 barriers by a mean of 0.29 eV (22% of their mean size): 22 down and 24 up by over 0.1 eV, and at worst by 2.5. It moved those 15 cases' mean barriers by a mean of 0.16 eV (12% of their mean size). Going from the one k-point to the mesh moved 1309 barriers of voids and vacancies by a mean of 0.05 eV (5% of their mean size), and a 3×3×3 mesh then moved 16 voids' barriers by a mean of 0.02 eV (1% of their mean size). VASP's r²SCAN, on the same structures, differed from 23 barriers by a mean of 0.005 eV (0.5% of their mean size). The test of a top's order left 13 voids' barriers unchanged, 12 of them in metallic glasses. Three more, in trial cells of nitrides, gave no comparison, as the repeat found a lower start. No larger cell was tried.", "the_host": {"cells": "3 periodic cells with no surface, chosen from four or five for a low energy and no strong Bragg peak, though so small a cell can be partly ordered or demixed. Learned potentials quenched them from the melt (NEP89, under 1 GPa, at about 600 K/ps; PET-MAD-S 1.6 at about 3000 K/ps), with springs to keep hot anions from pairing. The learned PET-MAD-S 1.6 annealed each briefly and kept whichever of 460 or more local disturbances, swaps of unlike atoms among them, lowered it, and r²SCAN relaxed it to about zero stress. Such a glass can still settle further, and a deposited film can be more porous, less pure or crystalline.", "atoms_in_a_cell": {"N": 36, "Ta": 72}, "in_r²SCAN_without_spin": {"density_g_cm3": 14.87, "one_cell's_rough_bulk_modulus_GPa": 240, "states_at_the_Fermi_level_per_eV_and_atom": 0.42, "mean_Bader_charges_e": {"N": -1.76, "Ta": 0.88}}}, "over_the_voids": {"solution_energy_eV": {"count": 6, "mean": {"r²SCAN": 0.14, "PBEsol": -0.08, "RPBE": 0.25}, "r²SCAN's_range": [-1.33, 1.61], "r²SCAN's_standard_error": 0.48, "methods'_agreement_beyond_0.05_eV": {"on_each_member's_sign": {"agree": 5, "disagree": 1}, "on_each_pair's_order": {"agree": 13, "disagree": 0, "too_close_to_tell": 2}}}, "barrier_eV": {"count": 6, "mean": {"r²SCAN": 1.95, "PBEsol": 2.01, "RPBE": 1.69}, "r²SCAN's_range": [0.66, 2.86], "r²SCAN's_standard_error": 0.31, "methods'_agreement_beyond_0.05_eV": {"on_each_member's_sign": {"agree": 6, "disagree": 0}, "on_each_pair's_order": {"agree": 14, "disagree": 0, "too_close_to_tell": 1}}}, "top_over_the_element_eV": {"count": 6, "mean": {"r²SCAN": 2.1, "PBEsol": 1.93, "RPBE": 1.93}, "r²SCAN's_range": [0.77, 3.7], "r²SCAN's_standard_error": 0.48, "methods'_agreement_beyond_0.05_eV": {"on_each_member's_sign": {"agree": 6, "disagree": 0}, "on_each_pair's_order": {"agree": 14, "disagree": 1}}}}, "voids": [{"cell": 1, "solution_energy_eV": {"r²SCAN": -1.19, "PBEsol": -1.51, "RPBE": -1.04}, "barrier_eV": {"r²SCAN": 1.96, "PBEsol": 2.12, "RPBE": 1.65}, "top_over_the_element_eV": {"r²SCAN": 0.77, "PBEsol": 0.61, "RPBE": 0.61}, "end_over_start_eV": {"r²SCAN": 1.81, "PBEsol": 2.13, "RPBE": 1.52}, "log10_of_the_hop's_rate_per_s": {"100 °C": {"r²SCAN": -13.5, "PBEsol": -15.8, "RPBE": -9.4, "spread": 6.4}, "400 °C": {"r²SCAN": -1.5, "PBEsol": -2.7, "RPBE": 0.8, "spread": 3.5}}, "host_settled_in_another_run_by_eV": {"r²SCAN": 0.23}, "in_r²SCAN": {"start's_distance_from_the_void_Å": 0.9, "at_the_start": {"neighbours": {"N": {"count": 3, "shortest_Å": 2.17, "mean_Å": 2.19}, "Ta": {"count": 11, "shortest_Å": 2.79, "mean_Å": 3.1}}, "charge_e": 0.96, "volume_Å³": 15.7, "moment_μB": 0.0, "atoms_near": "N -0.26 2.15 0.15; N -0.90 -1.52 1.28; N 0.29 0.35 -2.17; Ta -2.38 -1.39 -0.44; Ta 0.63 -0.80 2.69; Ta -0.69 1.83 2.14; Ta 0.71 -1.77 -2.20; Ta -0.95 2.12 -1.82; Ta 2.10 1.57 1.37; Ta 2.41 0.75 -1.62; Ta -0.01 -3.09 0.15; Ta -2.54 -0.53 2.31; Ta 2.77 -2.11 -0.48"}, "host_atoms_displaced_over_1_Å_at_the_start": {"N": 3, "Ta": 1}, "rise_in_the_cell's_pressure_on_insertion_GPa": 1.91, "estimated_change_at_a_relaxed_volume_eV": {"solution_energy": -0.03, "barrier": -0.09}, "at_the_top": {"neighbours": {"N": {"count": 4, "shortest_Å": 2.06, "mean_Å": 2.11}, "Ta": {"count": 10, "shortest_Å": 2.86, "mean_Å": 3.11}}, "charge_e": 1.58, "volume_Å³": 13.7, "moment_μB": 0.0, "atoms_near": "N -1.39 -0.62 -1.38; N 1.27 -0.93 1.34; N 1.48 1.43 0.24; N -1.62 1.38 0.71; Ta 1.39 1.01 2.30; Ta -2.38 1.29 -1.18; Ta -0.13 2.94 0.56; Ta -0.47 -2.56 -1.51; Ta -0.48 -1.47 2.62; Ta 2.05 -0.54 -2.21; Ta 1.79 -2.53 0.18; Ta -0.38 -0.10 -3.19; Ta -1.62 1.01 2.67; Ta 3.55 0.37 0.39"}, "moving_most_across_the_top": "the guest", "at_the_end": {"neighbours": {"N": {"count": 4, "shortest_Å": 2.06, "mean_Å": 2.24}, "Ta": {"count": 10, "shortest_Å": 2.73, "mean_Å": 3.1}}, "charge_e": 1.23, "volume_Å³": 15.0, "moment_μB": 0.0}, "jump_Å": 2.19, "neighbours_left_behind": 7, "other_atoms_that_moved_over_1_Å": ["Ta 1.8", "N 1.3"], "band": [[0.0, 0.0], [0.1, 0.26], [0.4, 0.73], [1.0, 1.13], [0.9, 1.74], [0.4, 1.45], [0.6, 1.52], [1.3, 1.82], [1.6, 2.01], [2.1, 1.86], [2.2, 1.84]], "other_bands'_tops_eV": ["3.63", "4.90 (unfinished)", "5.01 (unfinished)"], "moved_with_spin": false, "rise_in_the_cell's_pressure_from_start_to_top_GPa": 1.17}}, {"cell": 1, "doubts": ["Some of these results are doubtful; see the notes after them."], "solution_energy_eV": {"r²SCAN": 0.2, "PBEsol": -0.09, "RPBE": 0.25}, "barrier_eV": {"r²SCAN": 1.64, "PBEsol": 1.75, "RPBE": 1.56}, "top_over_the_element_eV": {"r²SCAN": 1.84, "PBEsol": 1.66, "RPBE": 1.81}, "end_over_start_eV": {"r²SCAN": 0.59, "PBEsol": 0.93, "RPBE": 0.53}, "log10_of_the_hop's_rate_per_s": {"100 °C": {"r²SCAN": -9.3, "PBEsol": -10.7, "RPBE": -8.1, "spread": 2.6}, "400 °C": {"r²SCAN": 0.9, "PBEsol": 0.1, "RPBE": 1.5, "spread": 1.4}}, "in_r²SCAN": {"start's_distance_from_the_void_Å": 0.3, "at_the_start": {"neighbours": {"N": {"count": 3, "shortest_Å": 2.09, "mean_Å": 2.19}, "Ta": {"count": 11, "shortest_Å": 2.69, "mean_Å": 3.05}}, "charge_e": 0.78, "volume_Å³": 15.5, "moment_μB": 0.0, "atoms_near": "N -0.22 1.30 -1.62; N -0.81 -0.72 1.95; N -1.28 -1.18 -1.41; Ta 1.44 -1.75 1.46; Ta -2.33 -1.35 0.34; Ta 2.03 1.38 -1.37; Ta -0.93 2.69 -0.23; Ta 0.62 0.65 2.73; Ta 0.04 -0.37 -2.85; Ta 2.52 -1.56 -1.08; Ta -0.16 -3.01 -1.14; Ta -2.49 0.52 -2.00; Ta 1.43 2.87 1.11; N 3.04 1.53 0.52; N 1.13 -2.21 -2.57"}, "host_atoms_displaced_over_1_Å_at_the_start": {}, "rise_in_the_cell's_pressure_on_insertion_GPa": 1.81, "estimated_change_at_a_relaxed_volume_eV": {"solution_energy": -0.07, "barrier": -0.06}, "at_the_top": {"neighbours": {"N": {"count": 3, "shortest_Å": 2.14, "mean_Å": 2.2}, "Ta": {"count": 11, "shortest_Å": 2.64, "mean_Å": 3.08}}, "charge_e": 0.8, "volume_Å³": 16.0, "moment_μB": 0.0, "atoms_near": "N -0.09 1.34 -1.67; N -0.94 -0.55 1.87; N -1.26 -1.09 -1.57; Ta -2.33 -1.25 0.17; Ta 2.36 -0.72 1.03; Ta 0.66 0.69 2.71; Ta -0.86 2.74 -0.33; Ta 2.10 1.43 -1.44; Ta 0.10 -0.28 -2.96; Ta -0.13 -2.91 -1.27; Ta -2.47 0.62 -2.13; Ta 2.69 -1.55 -1.40; Ta 1.49 2.86 1.10; N 3.09 1.50 0.51; Ta -2.38 0.69 2.62"}, "moving_most_across_the_top": "Ta, 2.7 Å from the guest", "at_the_end": {"neighbours": {"N": {"count": 1, "shortest_Å": 2.13, "mean_Å": 2.13}, "Ta": {"count": 9, "shortest_Å": 2.64, "mean_Å": 2.88}}, "charge_e": 0.27, "volume_Å³": 18.1, "moment_μB": 0.0}, "jump_Å": 2.2, "neighbours_left_behind": 8, "other_atoms_that_moved_over_1_Å": ["Ta 2.0"], "band": [[0.0, 0.0], [0.1, 0.54], [0.2, 1.61], [0.3, 1.33], [0.2, 0.61], [0.9, 1.34], [2.0, 0.54], [2.2, 0.29], [2.3, 0.06], [2.3, 0.34], [2.2, 0.65]], "band's_warnings": ["neb_end_point"], "other_bands'_tops_eV": ["1.64", "2.49", "2.49 (unfinished)", "3.05 (unfinished)"], "moved_with_spin": false, "rise_in_the_cell's_pressure_from_start_to_top_GPa": 0.73}, "notes_on_the_results": {"doubts": ["The motion across the top is chiefly that of other atoms, so the barrier of the hopping atom's own step may differ."]}}, {"cell": 2, "doubts": ["Some of these results are doubtful; see the notes after them."], "solution_energy_eV": {"r²SCAN": 1.61, "PBEsol": 1.59, "RPBE": 1.62}, "barrier_eV": {"r²SCAN": 2.1, "PBEsol": 2.08, "RPBE": 1.81}, "top_over_the_element_eV": {"r²SCAN": 3.7, "PBEsol": 3.67, "RPBE": 3.43}, "end_over_start_eV": {"r²SCAN": 1.44, "PBEsol": 1.36, "RPBE": 1.16}, "log10_of_the_hop's_rate_per_s": {"100 °C": {"r²SCAN": -15.4, "PBEsol": -15.2, "RPBE": -11.6, "spread": 3.8}, "400 °C": {"r²SCAN": -2.5, "PBEsol": -2.4, "RPBE": -0.4, "spread": 2.1}}, "in_r²SCAN": {"start's_distance_from_the_void_Å": 1.6, "at_the_start": {"neighbours": {"N": {"count": 2, "shortest_Å": 2.27, "mean_Å": 2.4}, "Ta": {"count": 11, "shortest_Å": 2.55, "mean_Å": 2.99}}, "charge_e": 0.25, "volume_Å³": 16.7, "moment_μB": 0.0, "atoms_near": "N -0.15 -2.23 -0.44; N -2.29 -0.79 0.68; Ta 2.17 -0.26 1.30; Ta -2.18 0.42 -1.27; Ta -0.62 -1.96 1.76; Ta 0.52 1.60 -2.36; Ta 1.67 2.36 0.29; Ta 0.06 -1.42 -2.54; Ta -2.32 1.04 1.71; Ta 2.68 -0.20 -1.72; Ta 1.85 -2.67 0.08; Ta 0.20 0.91 3.13; N -1.98 -1.58 -2.31; N -1.72 2.40 -1.98; Ta -2.30 -2.68 -0.49"}, "host_atoms_displaced_over_1_Å_at_the_start": {"Ta": 1}, "rise_in_the_cell's_pressure_on_insertion_GPa": 3.19, "estimated_change_at_a_relaxed_volume_eV": {"solution_energy": -0.2, "barrier": -0.08}, "at_the_top": {"neighbours": {"N": {"count": 1, "shortest_Å": 2.19, "mean_Å": 2.19}, "Ta": {"count": 8, "shortest_Å": 2.52, "mean_Å": 2.69}}, "charge_e": -0.25, "volume_Å³": 17.1, "moment_μB": 0.0, "atoms_near": "N -0.90 0.65 -1.89; Ta 2.33 0.97 0.07; Ta -1.41 -1.51 -1.51; Ta -1.94 -0.76 1.58; Ta 1.72 -1.99 -0.10; Ta -1.82 1.87 -0.37; Ta 0.12 2.03 1.88; Ta 0.80 -0.68 2.64; Ta 1.27 -0.08 -2.63; N 1.85 1.79 -1.99; N 1.38 2.93 0.52; N 2.16 0.99 2.27; N -2.03 -2.59 0.54"}, "moving_most_across_the_top": "N, 3.6 Å from the guest", "at_the_end": {"neighbours": {"N": {"count": 2, "shortest_Å": 2.08, "mean_Å": 2.26}, "Ta": {"count": 10, "shortest_Å": 2.51, "mean_Å": 2.97}}, "charge_e": 0.49, "volume_Å³": 16.1, "moment_μB": 0.0}, "jump_Å": 2.36, "neighbours_left_behind": 7, "other_atoms_that_moved_over_1_Å": ["N 2.0", "Ta 1.8", "Ta 1.3", "Ta 1.0"], "band": [[0.0, 0.0], [0.6, 0.94], [1.1, 1.56], [1.3, 1.78], [1.4, 1.84], [1.6, 1.99], [1.8, 2.22], [1.9, 1.53], [2.4, 1.47], [2.9, 1.01], [2.4, 1.53]], "band's_warnings": ["neb_end_point"], "other_bands'_tops_eV": ["2.22", "2.44", "2.48", "2.60", "2.71", "2.85", "2.75 (unfinished)"], "moved_with_spin": false, "rise_in_the_cell's_pressure_from_start_to_top_GPa": 0.58}, "notes_on_the_results": {"doubts": ["The motion across the top is chiefly that of other atoms, so the barrier of the hopping atom's own step may differ."]}}, {"cell": 2, "took_the_site_of_a_host_atom": "N", "doubts": ["Some of these results are doubtful; see the notes after them."], "solution_energy_eV": {"r²SCAN": 0.85, "PBEsol": 0.54, "RPBE": 0.98}, "barrier_eV": {"r²SCAN": 2.51, "PBEsol": 2.31, "RPBE": 2.05}, "top_over_the_element_eV": {"r²SCAN": 3.36, "PBEsol": 2.85, "RPBE": 3.03}, "end_over_start_eV": {"r²SCAN": 1.88, "PBEsol": 1.67, "RPBE": 1.48}, "log10_of_the_hop's_rate_per_s": {"100 °C": {"r²SCAN": -21.0, "PBEsol": -18.3, "RPBE": -14.8, "spread": 6.2}, "400 °C": {"r²SCAN": -5.6, "PBEsol": -4.2, "RPBE": -2.2, "spread": 3.4}}, "host_settled_by_eV": {"r²SCAN": 0.27}, "in_r²SCAN": {"start's_distance_from_the_void_Å": 2.1, "at_the_start": {"neighbours": {"N": {"count": 4, "shortest_Å": 2.17, "mean_Å": 2.2}, "Ta": {"count": 9, "shortest_Å": 2.63, "mean_Å": 2.95}}, "charge_e": 1.08, "volume_Å³": 14.5, "moment_μB": 0.0, "atoms_near": "N -1.77 -1.05 -0.68; N -0.86 -0.72 1.86; N -0.32 1.44 -1.60; N 2.13 0.71 0.48; Ta -1.13 2.37 0.17; Ta 1.30 -0.86 2.16; Ta -1.09 -2.56 0.66; Ta -2.67 0.10 1.05; Ta 1.91 1.42 -1.68; Ta -0.21 -0.20 -2.93; Ta 2.90 -0.86 -0.60; Ta 1.54 2.35 1.56; Ta -0.70 1.19 3.06; N 0.86 3.32 -0.16; N -0.19 -3.25 -1.28"}, "host_atoms_displaced_over_1_Å_at_the_start": {"N": 3}, "rise_in_the_cell's_pressure_on_insertion_GPa": 1.32, "estimated_change_at_a_relaxed_volume_eV": {"solution_energy": -0.1, "barrier": -0.2}, "at_the_top": {"neighbours": {"N": {"count": 2, "shortest_Å": 2.04, "mean_Å": 2.04}, "Ta": {"count": 11, "shortest_Å": 2.66, "mean_Å": 3.04}}, "charge_e": 0.73, "volume_Å³": 16.0, "moment_μB": 0.0, "atoms_near": "N 1.41 0.01 -1.47; N -1.07 -1.67 -0.50; Ta 2.32 1.31 -0.03; Ta 0.52 -2.61 0.57; Ta -0.06 -1.20 -2.46; Ta 0.19 1.25 2.46; Ta -2.19 -0.70 1.59; Ta -1.34 1.56 -2.02; Ta -2.86 -0.87 -1.26; Ta 2.88 -1.34 -0.94; Ta 0.58 3.25 -0.58; N 1.60 2.76 1.20; Ta 2.75 -0.65 1.94; N -3.45 0.40 0.42; N -1.92 1.14 2.75; Ta 0.10 -1.53 3.20; N -1.31 -2.77 1.83"}, "moving_most_across_the_top": "N, 4.4 Å from the guest", "at_the_end": {"neighbours": {"N": {"count": 2, "shortest_Å": 2.05, "mean_Å": 2.05}, "Ta": {"count": 11, "shortest_Å": 2.65, "mean_Å": 3.03}}, "charge_e": 0.71, "volume_Å³": 16.0, "moment_μB": 0.0}, "jump_Å": 2.17, "neighbours_left_behind": 8, "other_atoms_that_moved_over_1_Å": ["N 1.9"], "band": [[0.0, 0.0], [0.3, 0.25], [0.9, 0.68], [1.3, 0.46], [1.5, 0.41], [1.8, 0.59], [1.8, 0.8], [2.0, 1.3], [2.2, 1.47], [2.1, 2.42], [2.2, 1.79]], "other_bands'_tops_eV": ["2.34 (to no well)", "2.92 (unfinished)", "4.11 (unfinished)", "4.92 (unfinished)"], "proposed_paths_that_gave_no_band": 1, "moved_with_spin": false, "rise_in_the_cell's_pressure_from_start_to_top_GPa": 1.52}, "notes_on_the_results": {"doubts": ["The motion across the top is chiefly that of other atoms, so the barrier of the hopping atom's own step may differ."]}}, {"cell": 3, "doubts": ["Some of these results are doubtful; see the notes after them."], "solution_energy_eV": {"r²SCAN": -1.33, "PBEsol": -1.54, "RPBE": -1.15}, "barrier_eV": {"r²SCAN": 2.86, "PBEsol": 2.88, "RPBE": 2.48}, "top_over_the_element_eV": {"r²SCAN": 1.53, "PBEsol": 1.34, "RPBE": 1.33}, "end_over_start_eV": {"r²SCAN": 2.02, "PBEsol": 2.29, "RPBE": 1.64}, "log10_of_the_hop's_rate_per_s": {"100 °C": {"r²SCAN": -25.7, "PBEsol": -26.0, "RPBE": -20.6, "spread": 5.4}, "400 °C": {"r²SCAN": -8.3, "PBEsol": -8.4, "RPBE": -5.4, "spread": 3.0}}, "host_settled_by_eV": {"r²SCAN": 1.76}, "in_r²SCAN": {"start's_distance_from_the_void_Å": 0.2, "at_the_start": {"neighbours": {"N": {"count": 2, "shortest_Å": 2.04, "mean_Å": 2.09}, "Ta": {"count": 11, "shortest_Å": 2.73, "mean_Å": 2.99}}, "charge_e": 0.62, "volume_Å³": 15.9, "moment_μB": 0.0, "atoms_near": "N 1.44 -0.85 1.17; N 1.36 1.32 -1.01; Ta -0.90 -2.33 -1.10; Ta -1.53 2.03 1.06; Ta 2.78 0.47 0.19; Ta 1.04 -0.19 -2.69; Ta -2.44 -1.21 1.17; Ta 0.23 0.08 2.97; Ta -2.00 -0.03 -2.23; Ta -0.23 2.30 -1.92; Ta 0.13 -2.44 1.79; N 0.32 2.31 2.04; Ta 2.14 -2.35 -0.48; N 0.93 -2.44 -2.21; Ta 1.51 3.22 0.21"}, "host_atoms_displaced_over_1_Å_at_the_start": {"N": 2}, "rise_in_the_cell's_pressure_on_insertion_GPa": 1.28, "estimated_change_at_a_relaxed_volume_eV": {"solution_energy": -0.04, "barrier": -0.13}, "at_the_top": {"neighbours": {"N": {"count": 1, "shortest_Å": 2.07, "mean_Å": 2.07}, "Ta": {"count": 11, "shortest_Å": 2.6, "mean_Å": 3.14}}, "charge_e": 0.44, "volume_Å³": 19.0, "moment_μB": 0.0, "atoms_near": "N -1.47 1.10 0.97; Ta 0.31 2.43 0.87; Ta 0.77 -2.33 -1.22; Ta -0.22 -0.07 -2.81; Ta -1.50 -2.12 1.29; N -2.81 -1.34 0.03; Ta -3.05 0.60 -0.38; Ta 2.11 0.22 2.43; Ta -1.00 0.61 3.02; Ta 1.78 -2.29 1.50; N 3.23 -0.88 0.78; Ta -1.50 2.52 -1.85; N -1.03 -3.26 -0.56; Ta 1.55 2.28 -2.17; N 3.09 1.40 -1.21"}, "moving_most_across_the_top": "N, 3.1 Å from the guest", "at_the_end": {"neighbours": {"N": {"count": 2, "shortest_Å": 2.01, "mean_Å": 2.07}, "Ta": {"count": 11, "shortest_Å": 2.7, "mean_Å": 3.16}}, "charge_e": 0.72, "volume_Å³": 17.5, "moment_μB": 0.0}, "jump_Å": 2.7, "neighbours_left_behind": 8, "other_atoms_that_moved_over_1_Å": ["Ta 1.4", "Ta 1.2", "N 1.0"], "band": [[0.0, 0.0], [0.2, 0.53], [0.9, 1.26], [1.2, 1.57], [1.6, 2.34], [1.8, 2.93], [2.2, 2.64], [2.3, 2.33], [2.4, 1.97], [2.6, 2.26], [2.7, 2.15]], "band's_warnings": ["neb_end_point"], "other_bands'_tops_eV": ["5.01 (unfinished)", "5.89 (unfinished)", "5.96 (unfinished)"], "moved_with_spin": false, "rise_in_the_cell's_pressure_from_start_to_top_GPa": 1.53}, "notes_on_the_results": {"doubts": ["The host settled by 1.8 eV around this guest, so its cell is no longer quite the one that other guests met."]}}, {"cell": 3, "doubts": ["Some of these results are doubtful; see the notes after them."], "solution_energy_eV": {"PBEsol": 0.57, "RPBE": 0.82}, "barrier_eV": {"r²SCAN": 0.66, "PBEsol": 0.91, "RPBE": 0.58}, "top_over_the_element_eV": {"r²SCAN": 1.39, "PBEsol": 1.47, "RPBE": 1.4}, "end_over_start_eV": {"r²SCAN": -1.88, "PBEsol": -2.01, "RPBE": -1.85}, "log10_of_the_hop's_rate_per_s": {"100 °C": {"r²SCAN": 3.9, "PBEsol": 0.7, "RPBE": 5.1, "spread": 4.4}, "400 °C": {"r²SCAN": 8.2, "PBEsol": 6.4, "RPBE": 8.8, "spread": 2.4}}, "host_settled_by_eV": {"r²SCAN": 0.02}, "in_r²SCAN": {"start's_distance_from_the_void_Å": 1.7, "at_the_start": {"neighbours": {"N": {"count": 4, "shortest_Å": 2.11, "mean_Å": 2.42}, "Ta": {"count": 10, "shortest_Å": 2.59, "mean_Å": 2.98}}, "charge_e": 0.71, "volume_Å³": 15.3, "moment_μB": 0.0, "atoms_near": "N -0.17 0.23 -2.09; N -2.14 0.71 0.04; N 2.19 -1.16 -0.24; Ta -2.04 -1.52 0.47; Ta 2.02 0.70 -1.59; N 0.88 2.51 -0.91; Ta 1.39 2.27 1.05; Ta 0.75 -2.71 0.60; Ta 2.44 -0.15 1.60; Ta -1.82 1.30 2.05; Ta -2.27 0.34 -2.00; Ta -0.39 -2.05 -2.24; Ta -0.21 -1.26 2.92; N -1.12 3.11 1.15; Ta -0.20 2.41 -2.65"}, "host_atoms_displaced_over_1_Å_at_the_start": {"N": 1, "Ta": 1}, "rise_in_the_cell's_pressure_on_insertion_GPa": 1.67, "estimated_change_at_a_relaxed_volume_eV": {"solution_energy": -0.09, "barrier": -0.1}, "at_the_top": {"neighbours": {"N": {"count": 2, "shortest_Å": 2.05, "mean_Å": 2.1}, "Ta": {"count": 12, "shortest_Å": 2.7, "mean_Å": 3.15}}, "charge_e": 0.74, "volume_Å³": 15.7, "moment_μB": 0.0, "atoms_near": "N -0.63 0.54 -1.88; N 1.74 -1.21 0.30; Ta -2.31 -1.23 0.68; Ta 1.50 1.49 -1.77; Ta 1.92 -0.03 2.07; Ta 0.23 -2.70 0.94; Ta 1.01 2.40 1.28; Ta -0.96 -1.90 -2.02; N 0.37 2.87 -0.63; Ta -1.64 1.34 2.07; Ta -2.80 0.56 -1.59; N 0.87 -1.21 -2.96; N -3.20 0.77 0.83; Ta 1.94 -2.39 -1.51"}, "moving_most_across_the_top": "Ta, 2.8 Å from the guest", "at_the_end": {"neighbours": {"N": {"count": 4, "shortest_Å": 2.01, "mean_Å": 2.11}, "Ta": {"count": 11, "shortest_Å": 2.93, "mean_Å": 3.16}}, "charge_e": 1.54, "volume_Å³": 14.0, "moment_μB": 0.0}, "jump_Å": 2.1, "neighbours_left_behind": 5, "other_atoms_that_moved_over_1_Å": ["Ta 2.3", "N 1.3", "N 1.2"], "band": [[0.0, 0.0], [0.2, 0.49], [0.7, 0.66], [1.1, 0.29], [1.7, -0.37], [2.0, -1.36], [2.3, -1.63], [2.3, -1.64], [2.3, -2.48], [2.2, -2.26], [2.1, -1.87]], "band's_warnings": ["neb_end_point"], "other_bands'_tops_eV": ["1.26", "1.88 (unfinished)", "5.56 (unfinished)"], "moved_with_spin": false, "rise_in_the_cell's_pressure_from_start_to_top_GPa": 0.92}, "notes_on_the_results": {"doubts": ["Between its ends the band dips 0.6 eV below both, so the barrier isn't that of leaving the lowest state on the way."]}}], "run_times": ["a search for paths on the learned potential PET-MAD-S 1.6 (109 atoms): 4,618 s on 16 vCPUs (AMD EPYC).", "r²SCAN relaxations and elastic bands in our DFT code, for a guest in a void, 12 runs (109 atoms): 39 to 147 s each on one H200.", "searches for saddles and their ends with a learned potential, and not DFT, 6 runs (109 atoms): 22 to 120 s each on one shared H100.", "searches for lower electronic states, and single points in r²SCAN, PBEsol and RPBE, in our DFT code, 10 runs (108 to 109 atoms): 51 to 156 s each on one H200.", "r²SCAN relaxations and elastic bands in our DFT code, for a guest in a void, 2 runs (109 atoms): 48 to 50 s each on one H100.", "searches for lower electronic states, and single points in r²SCAN, PBEsol and RPBE, in our DFT code, 2 runs (108 to 109 atoms): 56 to 145 s each on one H100.", "r²SCAN relaxation of an element's crystal in our DFT code (1 atoms): 11 s on 8 vCPUs (AMD EPYC).", "PBEsol relaxation of an element's crystal in our DFT code (1 atoms): 8 s on 8 vCPUs (AMD EPYC).", "RPBE relaxation of an element's crystal in our DFT code (1 atoms): 9 s on 8 vCPUs (AMD EPYC)."]}